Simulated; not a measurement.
{"formula": "Fe2NiIr", "space_group": "I4/mmm", "property": "electric field gradients and quadrupole couplings", "method": {"name": "r²SCAN", "program": "our DFT code", "known_error": "These runs use our DFT code's usual PAW data, as the ground state did."}, "notes": ["The gradients are for atoms at rest. Vzz is the tensor's principal value of largest size. A coupling is the size of eQVzz/h, for the isotope's tabulated quadrupole moment Q (Stone, IAEA, INDC(NDS)-0833, 2021).", "Spin–orbit coupling is left out, which can move the gradients at and beside Ir. In our tests it moved some heavy elements' by next to nothing, and Bi's in Bi₂Se₃ by over half.", "The gradients are those of the magnetic state, whose order, uneven filling of the orbitals or slight distortion can give a site a gradient or an asymmetry that the structure's symmetry forbids. Where it makes a site's atoms differ, the largest is given. An NQR line leaves out the hyperfine field of that order, which would split it.", "The remaining notes are on the crystal's structure and ground state.", "r²SCAN puts the magnetic metals Cr, Fe and Co too low in energy beside many of their compounds, so one that has been made can seem unstable, most of all where that element is among its competing phases.", "r²SCAN can give a metal moments that are too large, or that the real one lacks, and can choose the wrong order."], "caution": "Some of these results are doubtful; see the notes after them.", "structure": {"cell": {"a": 3.77, "c": 6.936}, "sites": [["Fe", "4d", 0, 0.5, 0.25], ["Ni", "2a", 0, 0, 0], ["Ir", "2b", 0, 0, 0.5]], "relaxed_in": "r²SCAN", "starting_structure": "a calculated one from the Alexandria database"}, "values": {"sites": {"Fe": {"Vzz_1e21_V_per_m2": -1.01, "asymmetry": 0.0}, "Ni": {"Vzz_1e21_V_per_m2": -0.1, "asymmetry": 0.0, "isotope": "61Ni", "quadrupole_coupling_size_MHz": 0.391, "highest_NQR_line_MHz": 0.196}, "Ir": {"Vzz_1e21_V_per_m2": -0.57, "asymmetry": 0.0, "Vzz_axis": "along c", "isotope": "191Ir", "quadrupole_coupling_size_MHz": 11.3, "highest_NQR_line_MHz": 5.64}}}, "ground_state": {"method": "r²SCAN", "program": "our DFT code", "energy_above_hull_meV_per_atom": 57, "magnetic_order": "antiferromagnetic"}, "notes_on_the_results": {"notes": ["By Löwdin's projections in our DFT code, Ir's d orbitals hold 8.15 electrons, and dxy + dx²−y² − (dxz + dyz)/2 − dz² is 0.00, with z along the axis of Vzz. These counts move charge from anions to cations, so they compare only between sites with like neighbours, and to about 0.03 electron. A positive imbalance makes Vzz more positive, but uneven p orbitals, which aren't counted, often outweigh it.", "The gradient at Ir is less sure than the known error says.", "The gradient at Ni is less sure than the known error says. In our repeats of gradients over 0.3 × 10²¹ V/m² that passed our other checks, our DFT code's and VASP's sizes differed by over a quarter at 17 of 48 sites of Ni, against 4% of the sites of most other elements.", "At Fe and Ni, a coarser mesh of k-points may change the gradient by up to a quarter, or by 0.04 × 10²¹ V/m² where it is small.", "The remaining notes are on the crystal's structure and ground state.", "Against the structure on which the magnetic orders were first compared, the lowest one's relaxation strains the crystal by up to 2.6%."]}, "run_times": {"this_property": ["Our DFT code, r²SCAN single point with electric field gradients (4 atoms, 21,296 k-points, spin-polarised): 69 s on 16 vCPUs (Intel Xeon).", "Our DFT code, r²SCAN single point with electric field gradients on a coarser k-mesh as a check (4 atoms, 8,192 k-points, spin-polarised): 5.5 min on 4 vCPUs (Intel Xeon).", "Our DFT code, r²SCAN single point (4 atoms, 4,608 k-points, spin-polarised): 2.6 min on 4 vCPUs (Intel Xeon).", "Together these used 51 vCPU-minutes."]}}